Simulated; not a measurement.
{"formula": "BaZn(CO3)F2", "space_group": "P6_3/m", "property": "Seebeck coefficient against doping and temperature", "of": {"carriers": "holes"}, "method": {"name": "Boltzmann equation at a constant relaxation time, on HSE06's bands with spin–orbit coupling, as our own script fitted them to its levels and r²SCAN's", "program": "The DFT code and BoltzTraP2 26.3.1", "known_error": "In our only tests with gaps over 1 eV in r²SCAN, on three oxides and TiCoSb, whose gaps reach 2.2 eV, it fell short of all 14 measured coefficients, typically by a third. Our checks add no k-points between the lines that a note describes, so a value can occasionally be off by several times what they show, above all where many bands cross near an edge, as in a supercell."}, "notes": ["Each mass is that of one parabolic band with as many holes and the same conductivity or Seebeck coefficient.", "The values without an axis are for grains of all orientations side by side.", "While one sign of carrier conducts, the coefficient depends on how the relaxation time changes with energy, and not on its length. The second set of values has scattering in proportion to the density of states, which in doped crystals missed measurements by more, nearly always falling short, and sometimes had the wrong sign.", "Doping only moves the Fermi level in the static crystal's bands, which is crude at 10²¹ per cm³. Phonon drag and polarons are left out, and whether the crystal can be so doped or so heated isn't calculated.", "The remaining notes are on the crystal's structure and ground state.", "The gap in r²SCAN is typically 20 to 30% too narrow, by our tests."], "caution": "Some of these results are doubtful; see the notes after them.", "structure": {"cell": {"a": 4.853, "c": 9.812}, "sites": [["Ba", "2b", 0, 0, 0], ["Zn", "2c", "1/3", "2/3", 0.25], ["C", "2d", "2/3", "1/3", 0.25], ["O", "6h", 0.3777, 0.1036, 0.25], ["F", "4f", "1/3", "2/3", 0.0456]], "relaxed_in": "r²SCAN", "starting_structure": "a measured one from the Crystallography Open Database"}, "values": {"net_doping_per_cm3": [1e+18, 1e+19, 1e+20, 1e+21], "seebeck_coefficient_microvolt_per_K": {"300 K": [844, 645, 447, 247], "600 K": [858, 660, 461, 260], "900 K": [860, 662, 463, 261]}, "seebeck_coefficient_with_scattering_by_density_of_states_microvolt_per_K": {"300 K": [854, 656, 458, 267], "600 K": [900, 701, 503, 304], "900 K": [896, 697, 498, 298]}, "seebeck_coefficient_by_axis_microvolt_per_K": {"a": {"300 K": [836, 638, 440, 240], "600 K": [856, 657, 459, 257], "900 K": [859, 661, 462, 260]}, "c": {"300 K": [null, null, null, null], "600 K": [863, 665, 466, 264], "900 K": [862, 663, 465, 262]}}, "conductivity_over_relaxation_time_1e18_per_ohm_m_s": {"300 K": [0.00089, 0.0089, 0.088, 0.83], "600 K": [0.0005, 0.005, 0.05, 0.48], "900 K": [0.00035, 0.0035, 0.035, 0.34]}, "conductivity_over_relaxation_time_by_axis_1e18_per_ohm_m_s": {"a": {"300 K": [0.00092, 0.0092, 0.091, 0.85], "600 K": [0.0005, 0.005, 0.049, 0.47], "900 K": [0.00035, 0.0035, 0.035, 0.33]}, "c": {"300 K": [null, null, null, null], "600 K": [0.0005, 0.005, 0.05, 0.48], "900 K": [0.00036, 0.0036, 0.036, 0.34]}}, "fermi_level_below_the_valence_band_top_eV": {"300 K": [-0.21, -0.15, -0.09, -0.03], "600 K": [-0.46, -0.34, -0.23, -0.1], "900 K": [-0.72, -0.54, -0.36, -0.18]}, "conductivity_mass_in_electron_masses": {"300 K": [32, 32, 32, 34], "600 K": [57, 57, 57, 59], "900 K": [80, 80, 81, 84]}, "seebeck_mass_in_electron_masses": {"300 K": [15, 15, 15, 14], "600 K": [8.4, 8.4, 8.4, 7.9], "900 K": [5.7, 5.7, 5.7, 5.3]}, "highest_power_factor_over_relaxation_time_1e10_W_per_m_K2_s": {"300 K": 5.1, "600 K": 3.2, "900 K": 2.3}, "doping_at_that_power_factor_per_cm3": {"300 K": 1e+21, "600 K": 1e+21, "900 K": 1e+21}, "seebeck_coefficient_at_that_power_factor_microvolt_per_K": {"300 K": 247, "600 K": 260, "900 K": 261}, "gap_of_these_bands_eV": 7.14}, "ground_state": {"method": "r²SCAN", "program": "dft", "energy_above_hull_meV_per_atom": 0, "magnetic_order": "none"}, "notes_on_the_results": {"notes": ["The holes are so heavy that they may hop rather than move in bands, which the calculation assumes.", "The bands are r²SCAN's, corrected by a fit to HSE06's own levels at 38 k-points. Near the edges the fit misses a point that is left out of it by about 2 meV, on average.", "The bands have a gap of 7.14 eV, against a gap of 5.79 eV in r²SCAN with spin–orbit coupling.", "Within 0.3 eV of their top, the valence bands have maxima at M (3 valleys) and at L (one valley, 0.03 eV lower). Valleys with a barrier of under 15 meV between them count as one. Where two bands cross, the interpolation can make the crossing look like a valley.", "The sums count the calculated bands' states within 1.2 eV of the band edges, with BoltzTraP2's limit on the Fermi function's argument (fd._FD_XMAX) set to 60. For the second set, our script finds the mean squared velocity at each energy in bins of 0.005 meV, on up to eight randomly shifted k-meshes.", "BoltzTraP2 interpolated the bands from 153 k-points that symmetry leaves distinct, and misses further points near the edges by about 1 meV. The crystal's lattice planes lie up to 9.8 Å apart, so each k-point near a band edge was put on a line of 16 across the zone, at right angles to those planes. As a check, the sums were repeated with lines of half as many, and with a Fourier series that is smoother from one line to the next, each time with other random shifts. That changes the given tables of Seebeck coefficients and conductivities by 5% or less, with a coefficient's size taken as at least 86 μV/K and at most 500. Any that it changes by over 5%, or doesn't give, is null, as is an axis's coefficient wherever its conductivity is. So is any mass or power factor that rests on one, or itself changes by over 10%, or whose best doping isn't settled.", "The highest power factor is sought among the dopings of 10¹⁷ to 10²¹ per cm³ that give the coefficient the carriers' own sign, and leave the Fermi level within 0.5 eV of the gap. At 300, 600 and 900 K it is still rising at one of those limits."]}, "run_times": {"this_property": ["r²SCAN+SOC single point with band energies, 5 runs (16 atoms, 75 k-points): from 11 s (bands at 8 k-points) to 84 s (bands at 107 k-points) on 16 vCPUs, summing to 2.4 min.", "Gaussian-process model of a hybrid's correction to the bands, 3 runs: 1 s each on 4 vCPUs, summing to 3 s.", "HSE06+SOC single point with band energies, 2 runs (16 atoms, 32 k-points, light settings): 2.0 min (bands at 12 k-points) and 2.0 min (bands at 18 k-points) on 16 vCPUs (AMD EPYC).", "BoltzTraP2, band interpolation and Boltzmann transport, 3 runs (16 atoms): from 21 s to 25 s (both of those: 13 bands, 153 irreducible k-points) on 4 vCPUs (AMD EPYC), summing to 68 s.", "BoltzTraP2, band interpolation and search for valleys (16 atoms, 13 bands, 52 irreducible k-points): 3 s on 4 vCPUs (AMD EPYC).", "Together these used 1.8 vCPU-hours."]}}